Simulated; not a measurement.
{"formula": "IrPt2Au", "space_group": "R-3m", "property": "band gap", "method": {"name": "HSE06, without phonons or spin–orbit coupling", "program": "dft", "known_error": "In our tests HSE06 closed several narrow gaps, of up to 0.3 eV, and an optical one of 0.75 eV. A zero can also be false where the real crystal has a lower symmetry."}, "structure": {"cell": {"a": 2.793, "c": 27.58}, "sites": [["Ir", "3a", 0, 0, 0], ["Pt", "6c", 0, 0, 0.2539], ["Au", "3b", 0, 0, 0.5]], "relaxed_in": "r²SCAN", "starting_structure": "a calculated one from the Alexandria database"}, "values": {"band_gap_eV": 0.0, "band_gap_with_spin_orbit_eV": null}, "ground_state": {"method": "r²SCAN", "program": "dft", "energy_above_hull_meV_per_atom": 84, "band_gap_eV": 0.0, "band_gap_with_spin_orbit_eV": 0.0, "magnetic_order": "none"}, "notes_on_the_results": {"notes": ["HSE06 with spin–orbit coupling wasn't run, since so plain a metal would have no gap with it either."]}, "run_times": {"this_property": ["HSE06 single point with band energies (4 atoms, 256 k-points, bands at 7 k-points): 17 s on 16 vCPUs (AMD EPYC)."]}}